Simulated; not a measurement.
{"property": "formation energy and charge levels of a defect in a 2D semiconductor or insulator", "host": "monolayer InSe (GaSe type)", "formula": "InSe", "defect": "B on a site of In", "symbol": "B_In", "series": ["Atoms on a site of In, in monolayer InSe, with what is put in changing", "Monolayers with B on the site of a cation, with the host changing"], "method": "Plane-wave PAW DFT in our DFT code, on a free-standing monolayer that repeats only in its plane, with no symmetry and no vibrations. r²SCAN+rVV10 made 64 rough relaxations in a cell of 36 sites at one k-point, from different sites, remade bonds, random moves and net spins, and from the lowest neutral shapes among 120 relaxations in the learned potential PET-MAD and in another. r²SCAN+rVV10 relaxed the lowest few at each charge in the main cell of 144 sites at Γ, and HSE06, which has no dispersion here, relaxed the lowest few of those, and each charge's shape at the next. r²SCAN+rVV10 also tried HSE06's lowest. rev-vdW-DF2 relaxed only r²SCAN+rVV10's lowest, or failing that HSE06's. Each of these three functionals has its own lattice, which is held. Forces were brought under 0.025 eV/Å. The charges from −2 to +2 were tried. The screened hybrid is a single point on HSE06's structure. It is r²SCAN with a share of exact exchange that follows the sheet's calculated screening, from 14% at short range to 100% at long range. Spin–orbit coupling is only in the values that name it, which are single points with any moment along the normal. Each listed charge's lowest state in the main cell was tested by our DFT code's search for lower electronic states. A charged cell is corrected to a lone defect by our own form of the dielectric-slab correction (after Komsa and others, Phys. Rev. X 4, 031044), with r²SCAN+rVV10's static polarisabilities and the far atoms' potentials. The large cell has 256 sites.", "lab_check_and_known_error": "This kind missed its lab check for levels, sites and ionisation energies, and passed it for the type of doping. The levels were measured by tunnelling in Mo and W dichalcogenides on substrates, while these sheets are free, and are themselves uncertain by 0.1 to 0.35 eV. With spin–orbit shifts added, HSE06's one-electron levels missed 21 measured depths by 0.30 eV on average (14% of the gap, against a mark of 10%), mostly by being shallower, and ordered 87% of clearly different pairs rightly. Its charge transition levels missed 12 by 0.29 eV (15%), the screened hybrid's by 0.27 (14%), and both ordered only 55% rightly. HSE06 had the measured type of doping in 24 of 26 cases, and the site, shape or spin in 10 of 14, some of them measured on thicker crystals, and two hosts' ionisation energies missed by 3% on average. Before doubtful measurements were set aside those were 25 of 29, 10 of 15 and, for three hosts, 6%. No formation energy was checked against a measurement. In r²SCAN+rVV10, and mostly in Mo and W dichalcogenides, a cell about twice as large moved formation energies and levels by 0.02 eV on average (under 1% of the mean energy or gap), though a shallow carrier's can move by 0.2. In that functional VASP repeated 49 formation energies to 0.02 eV on average (0.7% of their mean size), and 99 levels to under 0.01 eV (0.3% of the gap). In 59 cases from across this kind, a search with three times the starts found an HSE06 state that was over 0.1 eV lower (4% of a typical gap) at 10 of 195 charges, by up to 0.85 eV, though at none in a Mo or W dichalcogenide.", "definitions": "A defect counts as named while its guests stay near their sites and no other atom leaves its own by most of a bond. Other defects of the same atoms, such as swaps, weren't searched in full. Charge transition levels are thermodynamic, between the lowest shapes and spins found at each charge, and include the weakly screened energy of charging a sheet in vacuum. Of the band gaps, only the screened hybrid's and G₀W₀'s have that energy too, so a level just beyond another method's edge (a negative depth) can be inside a free sheet's gap. The screened hybrid's depths can be a few tenths of an eV too large, as its gap is mostly wider than G₀W₀'s and lacks spin–orbit coupling. A substrate or a dielectric would narrow the gap, and make donors and acceptors shallower. A carrier spreads over the cell if its mean weight on the outer half of the atoms is over 60% of that on all. A charge that is only such a carrier isn't counted, and a method that doesn't hold a charge has no value for its levels. A defect that is positive at mid-gap acts as a donor, and one that is negative as an acceptor, while a neutral one may still be a deep trap. There two charges are given where a level lies within 0.1 eV, and a neutral defect's spread carrier counts as given up. The screening length is 2π times the in-plane polarisability. One-electron levels are Kohn–Sham eigenvalues above that method's valence band, aligned by the far atoms with no charge correction. They're among the ten bands on either side of the last filled one, less those that spread over the cell. Without spin or spin–orbit coupling each holds two electrons. HSE06's solid reservoirs have r²SCAN+rVV10's cells, which are scaled to its own minimum unless they hold layers, chains or molecules. In a limit that is rich in one of the host's elements, the monolayer sets the other's, and no further compound is considered. A method in which the monolayer is unstable against its elements has no such limits. Heights count from the bent sheet, and nearest atoms are in Å from the defect's middle, with z along the normal. Moments are Hirshfeld's. A small v is a vacancy.", "notes": ["In r²SCAN+rVV10 the level to the charge -1 lies well inside the conduction band, and isn't listed.", "In r²SCAN+rVV10 the level to the charge -2 lies well inside the conduction band, and isn't listed.", "In the screened hybrid the charge +2 is stable over less than 0.15 eV, which is within the method's error.", "In HSE06 the charge +1 is stable over less than 0.15 eV, which is within the method's error."], "host_values": {"lattice_constants_Å": {"HSE06": [4.039], "r²SCAN+rVV10": [4.007], "rev-vdW-DF2": [4.049]}, "bonds_in_HSE06_Å": {"In–Se": [2.65], "In–In": [2.8]}, "band_gap_eV": {"HSE06": 2.27, "screened hybrid": 3.18, "r²SCAN+rVV10": 2.07, "rev-vdW-DF2": 1.46, "r²SCAN+rVV10 with spin–orbit coupling": 2.05, "G₀W₀ from r²SCAN, on HSE06's structure": 3.02}, "valence_band_from_the_vacuum_eV": {"HSE06": -6.43, "screened hybrid": -6.95, "r²SCAN+rVV10": -6.27, "rev-vdW-DF2": -6.16, "r²SCAN+rVV10 with spin–orbit coupling": -6.24}, "static_screening_length_in_r²SCAN+rVV10_Å": 40.1, "carriers_trapped_by_the_perfect_sheet": {"about": "In the same cells and methods, the sheet with no defect was searched for a pair of holes or of electrons that traps itself, from joined atoms and broken bonds, and in HSE06 for a single carrier, from a few distortions. A positive depth means that they are lower trapped than in the band, and a negative one that the state is metastable. No barrier to trapping was calculated, and none of this was checked against a measurement.", "states": [{"carriers": "a hole", "structure_in_HSE06": "No bond is made or broken. The largest moment is 0.09 μB, on Se.", "transition": "(+1/0)", "above_the_valence_band_eV": {"HSE06": -0.24, "screened hybrid": 0.2}}, {"carriers": "two holes", "structure_in_HSE06": "One In lies 1.09 Å outwards from a site of In, with 3 Se at 2.52 Å. One In lies 1.09 Å outwards from a site of In, with 3 Se at 2.52 Å. Those two sites are 2.80 Å apart, one above the other.", "transition": "(+2/0)", "above_the_valence_band_eV": {"HSE06": -0.41, "screened hybrid": -0.05, "r²SCAN+rVV10": -0.74}}]}, "formation_energy_eV_per_formula_unit": {"HSE06": -1.29, "r²SCAN+rVV10": -1.2, "rev-vdW-DF2": -0.89}}, "formation_energy_when_neutral_eV": {"from α-B and solid In (I4/mmm)": {"HSE06": 2.0, "r²SCAN+rVV10": 1.96, "rev-vdW-DF2": 1.7, "r²SCAN+rVV10 in the large cell": 1.95}, "on the two limits": "They are lower bounds, since a guest's own compounds with the host's elements may form first, which can raise them by several eV.", "In-rich, with B from α-B": {"HSE06": 2.0, "r²SCAN+rVV10": 1.96, "rev-vdW-DF2": 1.7}, "Se-rich, with B from α-B": {"HSE06": 0.71, "r²SCAN+rVV10": 0.76, "rev-vdW-DF2": 0.81}}, "charge_with_the_Fermi_level_at_mid_gap": {"HSE06": "0", "screened hybrid": "0", "r²SCAN+rVV10": "0", "rev-vdW-DF2": "0"}, "charges_stable_within_the_gap": {"HSE06": [1, 0], "screened hybrid": [2, 1, 0]}, "charge_transition_levels": [{"transition": "(+2/+1)", "from_the_vacuum_eV": {"HSE06": -6.5, "screened hybrid": -6.68, "r²SCAN+rVV10": -6.81, "rev-vdW-DF2": -6.8, "r²SCAN+rVV10 with spin–orbit coupling": -6.81, "r²SCAN+rVV10 in the large cell": -6.82}, "above_the_valence_band_eV": {"HSE06": -0.07, "screened hybrid": 0.27, "r²SCAN+rVV10": -0.54, "rev-vdW-DF2": -0.64, "r²SCAN+rVV10 with spin–orbit coupling": -0.57, "r²SCAN+rVV10 in the large cell": -0.55}, "below_the_conduction_band_eV": {"HSE06": 2.33, "screened hybrid": 2.91, "r²SCAN+rVV10": 2.61, "rev-vdW-DF2": 2.11, "r²SCAN+rVV10 with spin–orbit coupling": 2.62, "r²SCAN+rVV10 in the large cell": 2.62}, "notes_on_the_results": {"caution": ["In HSE06 and the screened hybrid the perfect sheet's own level for trapped holes is deeper than this one or within 0.2 eV of it, so in this step the defect holds them little better, if at all."]}}, {"transition": "(+1/0)", "from_the_vacuum_eV": {"HSE06": -6.43, "screened hybrid": -6.48, "r²SCAN+rVV10": -6.37, "rev-vdW-DF2": -6.33, "r²SCAN+rVV10 with spin–orbit coupling": -6.36, "r²SCAN+rVV10 in the large cell": -6.38}, "above_the_valence_band_eV": {"HSE06": 0.01, "screened hybrid": 0.47, "r²SCAN+rVV10": -0.1, "rev-vdW-DF2": -0.17, "r²SCAN+rVV10 with spin–orbit coupling": -0.12, "r²SCAN+rVV10 in the large cell": -0.11}, "below_the_conduction_band_eV": {"HSE06": 2.26, "screened hybrid": 2.71, "r²SCAN+rVV10": 2.17, "rev-vdW-DF2": 1.63, "r²SCAN+rVV10 with spin–orbit coupling": 2.17, "r²SCAN+rVV10 in the large cell": 2.18}}], "agreement_of_the_methods": "HSE06, r²SCAN+rVV10 and rev-vdW-DF2 agree on the sign of the formation energy from the elements, and span 0.30 eV, or 15% of the largest. HSE06, screened hybrid, r²SCAN+rVV10 and rev-vdW-DF2 agree on its charge at mid-gap. From the vacuum, the 4 functionals' (+2/+1) levels span 0.31 eV, or 14% of HSE06's gap. From the vacuum, the 4 functionals' (+1/0) levels span 0.15 eV, or 7% of HSE06's gap.", "states": [{"charge": 2, "method": "HSE06", "net_spin_μB": 0, "structure": "One B lies 0.88 Å outwards from a site of In, with 3 Se at 1.97 Å. From it, that site's other neighbours are 1 In at 4.58 Å. Around a taken site of In, Se–Se has closed from 4.04 to 3.39 Å (×3). The sheet bends by 0.2 Å across the cell.", "Bader_charges_e": ["B +0.92"], "one_electron_levels_in_the_gap_eV": {"HSE06": ["1.96: empty, 52% on Se, 41% on In, 6% on B"], "r²SCAN+rVV10 with spin–orbit coupling": ["1.59 (×2): empty", "1.85 (×2): empty", "1.99 (×2): empty"]}, "charge_correction_eV": 2.73, "nearest_atoms": ["B 0.00 0.00 2.06", "Se 1.70 -0.98 2.29", "Se -1.70 -0.98 2.29", "Se 0.00 1.96 2.30", "In 0.00 0.00 -2.51", "In -2.12 3.43 1.30", "In 2.11 3.43 1.30", "In -4.04 0.12 1.30", "In -1.92 -3.55 1.30", "In 1.91 -3.56 1.30", "In 4.04 0.12 1.30"]}, {"charge": 1, "method": "HSE06", "net_spin_μB": 1, "structure": "One B lies 0.13 Å outwards from a site of In, with 3 Se at 2.05 Å and 1 In at 2.48 Å. Around a taken site of In, Se–Se has closed from 4.04 to 3.34 Å and Se–Se has closed from 4.04 to 3.35 Å (×2).", "largest_moments_μB": ["In 0.15", "Se 0.12", "Se 0.12", "Se 0.12", "B 0.11", "Se 0.07", "Se 0.07"], "Bader_charges_e": ["B +0.54"], "one_electron_levels_in_the_gap_eV": {"HSE06": ["0.05: up, filled, 66% on Se, 29% on In, 5% on B", "0.66: down, empty, 62% on Se, 26% on In, 13% on B"], "r²SCAN+rVV10 with spin–orbit coupling": ["0.05: filled", "0.30: empty"]}, "charge_correction_eV": 0.68, "nearest_atoms": ["B 0.00 0.00 1.46", "Se 1.67 -0.97 2.15", "Se -1.67 -0.96 2.15", "Se 0.00 1.93 2.16", "In 0.00 0.00 -1.02", "In -2.11 3.45 1.29", "In 2.11 3.45 1.29", "In -4.04 0.10 1.29", "In 1.93 -3.55 1.29", "In 4.04 0.10 1.29", "In -1.94 -3.55 1.29"]}, {"charge": 0, "method": "HSE06", "net_spin_μB": 0, "structure": "One B lies on a site of In, with 3 Se at 2.12 Å and 1 In at 2.33 Å. Around a taken site of In, Se–Se has closed from 4.04 to 3.29 Å (×3).", "Bader_charges_e": ["B +0.43"], "one_electron_levels_in_the_gap_eV": {"HSE06": ["0.04 (×2): filled, 65% on Se, 34% on In", "0.14: filled, 66% on Se, 27% on In, 7% on B"], "r²SCAN+rVV10 with spin–orbit coupling": ["0.04 (×4): filled", "0.16 (×2): filled"]}, "nearest_atoms": ["B 0.00 0.00 1.34", "Se 0.00 1.90 2.28", "Se -1.65 -0.95 2.28", "Se 1.64 -0.95 2.28", "In 0.00 0.00 -0.98", "In 1.93 -3.46 1.31", "In -2.03 3.40 1.31", "In 3.96 0.06 1.31", "In 2.03 3.40 1.31", "In -1.93 -3.46 1.31", "In -3.96 0.06 1.31"]}], "run_times": ["r²SCAN+rVV10 single point in our DFT code (36 atoms): 12 s on 4 vCPUs (AMD EPYC).", "r²SCAN+rVV10 rough relaxations of the search, up to eight in turn, in our DFT code, 13 runs (36 atoms): 43 to 1,655 s each on 4 vCPUs (AMD EPYC, Intel Xeon).", "relaxations with a learned potential, and not DFT (36 atoms): 7 s on one shared H100.", "relaxations with the learned potential PET-MAD, and not DFT (36 atoms): 105 s on 16 vCPUs (AMD EPYC).", "r²SCAN+rVV10 single point in our DFT code, 5 runs (144 atoms): 79 to 788 s each on 16 vCPUs (AMD EPYC, AMD EPYC 9755, Intel Xeon).", "r²SCAN+rVV10 relaxation in our DFT code, 9 runs (144 atoms): 168 to 1,811 s each on 16 vCPUs (AMD EPYC, Intel Xeon).", "HSE06 single point in our DFT code (144 atoms): 15 s on one H200.", "HSE06 relaxation in our DFT code, 9 runs (144 atoms): 17 to 41 s each on one H100.", "HSE06 search for a lower electronic state in our DFT code, 3 runs (144 atoms): 59 to 70 s each on one H100.", "r²SCAN+rVV10 search for a lower electronic state in our DFT code, 3 runs (144 atoms): 437 to 911 s each on 16 vCPUs (AMD EPYC, Intel Xeon).", "screened hybrid single point in our DFT code (144 atoms): 53 s on one H200.", "screened hybrid single point with a search for a lower electronic state in our DFT code, 3 runs (144 atoms): 72 to 170 s each on one H100.", "rev-vdW-DF2 single point in our DFT code (144 atoms): 48 s on 16 vCPUs (AMD EPYC).", "rev-vdW-DF2 relaxation with a search for a lower electronic state in our DFT code, 3 runs (144 atoms): 194 to 285 s each on 16 vCPUs (AMD EPYC, AMD EPYC 9755).", "r²SCAN+rVV10 spin–orbit single point in our DFT code (144 atoms): 18 s on one H200.", "r²SCAN+rVV10 spin–orbit single point with a search for a lower electronic state in our DFT code, 3 runs (144 atoms): 20 to 54 s each on one H100.", "r²SCAN+rVV10 single point in our DFT code (256 atoms): 119 s on 32 vCPUs (AMD EPYC).", "r²SCAN+rVV10 relaxation in our DFT code, 3 runs (256 atoms): 21 to 35 s each on one H100."]}